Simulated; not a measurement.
{"formula": "La2NiPt3Sb4", "space_group": "P-4m2", "property": "Mössbauer parameters", "of": {"nucleus": "121Sb"}, "method": {"name": "r²SCAN", "program": "dft", "known_error": "In our tests its isomer shifts missed 16 measured ones by 0.5 mm/s on average, and its quadrupole couplings missed 83 measured ones of various elements, three of them Sb's, by 10% in the median."}, "notes": ["The parameters are for atoms at rest. Velocities are for the γ ray of 37.13 keV. The coupling is eQVzz, for the ground level's tabulated quadrupole moment Q of −543 mb (Stone, IAEA, INDC(NDS)-0833, 2021). A site's number counts its element's sites in the structure's order.", "The isomer shift is against InSb, from the density at the nucleus by a straight line that is fitted to the measured shifts of 16 sites. In our tests that line put InSb itself at +0.47 mm/s, and not at zero. How well it ranks similar crystals hasn't been tested.", "Spin–orbit coupling is left out, which can move the gradients at and beside Pt and Sb. In our tests it moved some heavy elements' by next to nothing, and Bi's in Bi₂Se₃ by over half."], "structure": {"cell": {"a": 4.633, "c": 10.477}, "sites": [["La", "2g", 0, 0.5, 0.235], ["Ni", "1a", 0, 0, 0], ["Pt", "1b", 0.5, 0.5, 0], ["Pt", "2g", 0, 0.5, 0.6279], ["Sb", "1c", 0.5, 0.5, 0.5], ["Sb", "1d", 0, 0, 0.5], ["Sb", "2g", 0, 0.5, 0.8779]], "relaxed_in": "r²SCAN", "starting_structure": "a calculated one from the Alexandria database"}, "values": {"sites": {"Sb1": {"isomer_shift_mm_per_s": -0.24, "quadrupole_coupling_mm_per_s": 5.93, "Vzz_1e21_V_per_m2": -13.5, "asymmetry": 0, "Vzz_axis": "along c"}, "Sb2": {"isomer_shift_mm_per_s": -0.28, "quadrupole_coupling_mm_per_s": 6.07, "Vzz_1e21_V_per_m2": -13.9, "asymmetry": 0, "Vzz_axis": "along c"}, "Sb3": {"isomer_shift_mm_per_s": 2.14, "quadrupole_coupling_mm_per_s": 1.83, "Vzz_1e21_V_per_m2": -4.18, "asymmetry": 0.06, "Vzz_axis": "at right angles to c"}}, "mean_isomer_shift_mm_per_s": 0.94}, "ground_state": {"method": "r²SCAN", "program": "dft", "energy_above_hull_meV_per_atom": 54, "magnetic_order": "none"}, "notes_on_the_results": {"notes": ["By Löwdin's projections, Sb1's valence shell holds 1.66 s and 3.38 p electrons, of which the p orbital along the axis of Vzz holds 1.24 electrons, and the two across it 1.07 each on average; Sb2's valence shell holds 1.66 s and 3.37 p electrons, of which the p orbital along the axis of Vzz holds 1.24 electrons, and the two across it 1.06 each on average; Sb3's valence shell holds 1.56 s and 3.64 p electrons, of which the p orbital along the axis of Vzz holds 1.25 electrons, and the two across it 1.19 each on average. These counts move charge from anions to cations, so they compare only between sites with like neighbours, and to about 0.03 electron. In our tests an imbalance of under 0.2 electron followed the gradient poorly. In a few test crystals an s electron was worth about −19 mm/s of shift, and a p electron +1."]}, "run_times": {"this_property": ["r²SCAN single point with electric field gradients (10 atoms, 1,800 k-points): 40 s on 16 vCPUs (AMD EPYC).", "r²SCAN single point with electric field gradients (10 atoms, 784 k-points): 70 s on 4 vCPUs (AMD EPYC).", "r²SCAN single point (10 atoms, 384 k-points): 59 s on 4 vCPUs (AMD EPYC).", "Together these used 19 vCPU-minutes."]}}